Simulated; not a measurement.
{"formula": "Co3Bi2Se2", "space_group": "C2/m", "property": "relaxed structure and formation energy", "method": {"name": "r²SCAN+rVV10", "program": "dft", "known_error": "On layered crystals in our tests, it missed measured formation enthalpies by 0.08 eV per atom and volumes by 1.9% on average. Its competing phases and elements may have used any of our builds. Put on one zero, their energies agreed within 0.13 meV per atom in nine of ten, but about one magnetic run in fifty ended in another state."}, "notes": ["A learned potential took the relaxation's first steps, and DFT finished it. No distortion of lower symmetry was looked for, except any that an order of spins or orbitals brings, so the crystal may be unstable against one.", "The values with spin–orbit coupling rest on a further run, with no atom moved and the spins started along c. All the others leave it out. In our tests on four compounds of Pb, formation energies lay 0.12 eV per atom below measured enthalpies on average without the coupling, and 0.03 below with it.", "The hull is built from a list of measured and predicted phases of these elements, in the same method. Most of those were relaxed by a learned potential and then loosely by DFT, which in a few left the potential's cell as it was.", "In our tests the cohesive energies of 22 transition metals missed by 0.4 eV per atom on average, and a compound carries its elements' errors in proportion.", "Without spin–orbit coupling, which lowers free atoms of Tl, Pb, Bi and Po, the cohesive energy is too high.", "The states at the Fermi level are averaged over about 0.1 eV.", "A label such as Co1 counts that element's sites, in the structure's order.", "Our list of phases has no other structure of this formula, so none was compared.", "r²SCAN+rVV10 can give a metal moments that are too large, or that the real one lacks, and can choose the wrong order.", "r²SCAN puts the magnetic metals Cr, Fe and Co too low in energy beside many of their compounds, so this crystal's energy above the hull may be too high."], "values": {"formation_energy_eV_per_atom": -0.075, "energy_above_hull_meV_per_atom": 133, "cohesive_energy_eV_per_atom": 3.71, "band_gap_eV": 0.0, "states_at_fermi_level_per_eV_per_atom": 0.43, "unenhanced_sommerfeld_coefficient_mJ_per_K2_per_mol_of_atoms": 1.03, "density_g_per_cm3": 8.95, "volume_Å3_per_atom": 19.95, "magnetic_order": "antiferromagnetic", "kind_of_order_is_decided_in_this_method": true, "net_moment_μB_per_formula_unit": 0.0, "formation_energy_with_spin_orbit_eV_per_atom": -0.043, "band_gap_with_spin_orbit_eV": 0.0, "states_at_fermi_level_with_spin_orbit_per_eV_per_atom": 0.44, "dimensions_of_bonding": 2, "is_polar": false, "nearest_neighbours_Å": {"Co–Se": 2.28, "Co–Bi": 2.57}, "neighbours": {"Co1": "2 Se at 2.32 Å (180° apart), 4 Co (2 at 2.58 and 2 at 2.63 Å) and 4 Bi (2 at 2.82 and 2 at 2.90 Å)", "Co2": "2 Se at 2.34 Å (174° apart), 4 Co (2 at 2.61 and 2 at 2.63 Å) and 4 Bi (2 at 2.79 and 2 at 2.84 Å)", "Co3": "2 Se at 2.28 Å (132° apart), 3 Bi (1 at 2.57, 1 at 2.67 and 1 at 2.76 Å) and 4 Co (2 at 2.58 and 2 at 2.61 Å)", "Bi1": "6 Co at 2.57 to 2.90 Å and 4 Se (2 at 3.32 and 2 at 3.37 Å) [2 more Se at 3.62 Å]", "Bi2": "5 Co (1 at 2.67, 2 at 2.79 and 2 at 2.82 Å) and 2 Se at 3.28 Å [2 more Se at 3.46 Å]", "Se": "3 Co (1 at 2.28, 1 at 2.32 and 1 at 2.34 Å) and 4 Bi at 3.28 to 3.46 Å"}, "shortest_distances_of_other_pairs_Å": {"Bi–Bi": 3.65}, "lowest_mixture_of_other_formulas": [{"formula": "Bi2Se3", "space_group": "R-3m", "share_of_atoms": 0.476, "formation_energy_eV_per_atom": -0.439, "structure_is_from": "the Materials Project"}, {"formula": "Co", "share_of_atoms": 0.429}, {"formula": "Bi", "share_of_atoms": 0.095}], "energy_above_that_mixture_meV_per_atom": 133}, "structure": {"cell": {"a": 10.509, "b": 8.147, "c": 8.364, "beta": 128.75}, "sites": [["Co", "4e", 0.25, 0.25, 0], ["Co", "4g", 0, 0.2415, 0], ["Co", "4i", 0.2085, 0, 0.1523], ["Bi", "4i", 0.0034, 0, 0.7583], ["Bi", "4i", 0.4878, 0, 0.2085], ["Se", "8j", 0.2273, 0.2443, 0.7056]], "relaxed_in": "r²SCAN+rVV10", "before_relaxation": {"source": "a guess, made by putting other elements into another crystal's structure, and relaxing or resizing it with learned potentials", "space_group": "C2/m", "cell": {"a": 10.648, "b": 8.16, "c": 8.552, "beta": 127.35}, "sites": [["Co", "4e", 0.25, 0.25, 0], ["Co", "4g", 0, 0.2437, 0], ["Co", "4i", 0.1999, 0, 0.1505], ["Bi", "4i", 0.0167, 0, 0.7753], ["Bi", "4i", 0.4718, 0, 0.1919], ["Se", "8j", 0.239, 0.2433, 0.722]]}}, "notes_on_the_results": {"notes": ["Through its 4 Se, Bi1 shares an edge with 1 Bi, and corners with 6 Bi (Bi–Se–Bi 76 to 168°). Through its 2 Se, Bi2 shares an edge with 1 Bi, and corners with 2 Bi (Bi–Se–Bi 76°). That count leaves out Co.", "The strongest bonds, judged by their lengths, form layers, and the shortest contact between those is Bi–Se at 3.62 Å.", "The formation energy is relative to ferromagnetic fcc Co (lower in r²SCAN+rVV10 than its usual form), rhombohedral Bi and trigonal Se."]}, "run_times": {"relaxation_and_ground_state": ["The learned potential PET-OMat, first guess at the structure, which DFT may not use (14 atoms): 10 s on 4 vCPUs (Intel Xeon).", "r²SCAN+rVV10 single point (14 atoms, 36 k-points, spin-polarised): 39 s on 4 vCPUs (Intel Xeon).", "r²SCAN+rVV10 single point, 23 runs (light settings): from 23 s (14 atoms, 150 k-points) to 4.0 min (28 atoms, 96 k-points, spin-polarised) on 16 vCPUs (Intel Xeon), summing to 28 min.", "r²SCAN+rVV10 relaxation, 7 runs (spin-polarised): from 89 s (14 atoms, 360 k-points, 5 steps) to 5.3 min (28 atoms, 180 k-points, 4 steps) on 16 vCPUs (Intel Xeon), summing to 24 min.", "r²SCAN+rVV10 single point, 2 runs (14 atoms, 150 k-points, spin-polarised, light settings): 3.3 to 8.8 min each on 16 vCPUs (Intel Xeon).", "r²SCAN+rVV10 single point with band energies (28 atoms, 180 k-points, bands at 133 k-points, spin-polarised): 4.3 min on 16 vCPUs (Intel Xeon).", "r²SCAN+rVV10 single point with density of states (28 atoms, 36 k-points, 288-point k-mesh for the density of states, spin-polarised): 91 s on 16 vCPUs (Intel Xeon).", "r²SCAN+rVV10+SOC single point with density of states (28 atoms, 36 k-points, 288-point k-mesh for the density of states): 6.8 min on 16 vCPUs (Intel Xeon).", "Together these used 20 vCPU-hours."]}}